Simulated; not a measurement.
{"formula": "Mg2Au3Zn", "space_group": "P4/mmm", "property": "surface energy and work function", "of": {"face": "(0 0 1)", "terminations": ["Zn, with Au at 1.51 Å beneath it as cut", "Au, with Mg at 1.66 Å, Au at 3.32 Å and Mg at 4.98 Å beneath it as cut"]}, "method": {"name": "r²SCAN on a slab", "program": "dft", "known_error": "In our r²SCAN tests, work functions were 0.2 eV too low on average and up to 0.7 (37 faces of 16 crystals), and five elements' mean surface energies within 21% of measurement; compounds' are untested."}, "notes": ["The surface stress is rough: in our test on one face of a metal, it went from 0.8 to 1.9 N/m with the mesh and the thickness.", "The cut breaks 38.2 Au–Zn (2.74 Å), 9.6 Au–Au (3.02 Å) and 9.6 Mg–Zn (3.17 Å) bonds per nm², for the two new faces together.", "The slab's two sides differ, so its energy and stress are their means, and any pair of numbers is in the order of the terminations.", "The slab is bare and stoichiometric. A learned potential (PET-OMat) chose its cut and starting positions, from which r²SCAN relaxed it, with its middle held. A reconstruction may have been missed, and no other thickness was tried.", "The values leave out spin–orbit coupling."], "structure": {"cell": {"a": 3.234, "c": 9.658}, "sites": [["Mg", "2g", 0, 0, 0.1722], ["Au", "1c", 0.5, 0.5, 0], ["Au", "2h", 0.5, 0.5, 0.3436], ["Zn", "1b", 0, 0, 0.5]], "relaxed_in": "r²SCAN", "starting_structure": "a calculated one from the Alexandria database", "slab": {"atoms": 12, "thickness_A": 19.3, "surface_cell": {"a": 3.23, "b": 3.23, "gamma": 90.0}}}, "values": {"mean_surface_energy_J_per_m2": 1.14, "work_function_eV": [3.77, 4.68], "mean_tensile_surface_stress_averaged_over_directions_N_per_m": 0.6, "outer_atoms_move_out_from_slab_middle_A": [{"Zn": -0.19}, {"Au": -0.09}]}, "ground_state": {"method": "r²SCAN", "program": "dft", "energy_above_hull_meV_per_atom": 3, "magnetic_order": "none"}, "notes_on_the_results": {"notes": ["Another cut of this face gives 1.14 J/m²."]}, "run_times": {"this_property": ["The learned potential PET-OMat, first guess at the structure, which DFT may not use (6 atoms): 8 s on 4 vCPUs (AMD EPYC).", "The learned potential PET-OMat, screening and relaxations of candidate slabs, 3 runs (at most 112 atoms): from 25 s (1 face) to 4.5 min (14 faces) on 16 vCPUs (AMD EPYC), summing to 5.8 min.", "r²SCAN relaxation in a fixed cell, 6 runs (cell with vacuum): from 10 s (24 atoms, 64 k-points, 4 steps) to 1.7 min (60 atoms, 24 k-points, 6 steps) on 16 vCPUs, summing to 6.2 min.", "r²SCAN single point, 7 runs: from 21 s (12 atoms, 1,008 k-points) to 3.0 min (60 atoms, 54 k-points, cell with vacuum) on 16 vCPUs (Intel Xeon), summing to 8.7 min.", "r²SCAN single point, 4 runs: from 27 s (6 atoms, 2,023 k-points) to 85 s (6 atoms, 2,088 k-points) on 4 vCPUs (Intel Xeon), summing to 3.7 min.", "Together these used 5.8 vCPU-hours.", "These runs were for 6 cuts of its faces together."]}}